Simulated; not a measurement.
{"formula": "LiRu2Ga3", "space_group": "Cmmm", "property": "relaxed structure and formation energy", "method": {"name": "r²SCAN", "program": "dft", "known_error": "On alloys and other crystals with few anions or none in our tests, it missed measured formation enthalpies by 0.05 eV per atom and volumes by 1.5% on average. Its competing phases and elements may have used any of our builds. Put on one zero, their energies agreed within 0.13 meV per atom in nine of ten, but about one magnetic run in fifty ended in another state."}, "notes": ["A learned potential took the relaxation's first steps, and DFT finished it. No distortion of lower symmetry was looked for, except any that an order of spins or orbitals brings, so the crystal may be unstable against one.", "The hull is built from a list of measured and predicted phases of these elements, in the same method. Most of those were relaxed by a learned potential and then loosely by DFT, which in a few left the potential's cell as it was.", "In our tests the cohesive energies of 22 transition metals missed by 0.4 eV per atom on average, and a compound carries its elements' errors in proportion.", "The states at the Fermi level are averaged over about 0.1 eV.", "A label such as Ga1 counts that element's sites, in the structure's order.", "The formation energy is relative to bcc Li, hcp Ru and α-Ga.", "Our list of phases has no other structure of this formula, so none was compared."], "structure": {"cell": {"a": 4.208, "b": 12.951, "c": 3.009}, "sites": [["Li", "2a", 0, 0, 0], ["Ru", "4i", 0, 0.3442, 0], ["Ga", "2c", 0.5, 0, 0.5], ["Ga", "4j", 0, 0.177, 0.5]], "relaxed_in": "r²SCAN", "before_relaxation": {"source": "a calculated one from the Alexandria database", "space_group": "Cmmm", "cell": {"a": 4.245, "b": 13.109, "c": 3.037}, "sites": [["Li", "2a", 0, 0, 0], ["Ru", "4i", 0, 0.3441, 0], ["Ga", "2c", 0.5, 0, 0.5], ["Ga", "4j", 0, 0.1764, 0.5]]}}, "values": {"formation_energy_eV_per_atom": -0.386, "energy_above_hull_meV_per_atom": 11, "cohesive_energy_eV_per_atom": 4.17, "band_gap_eV": 0.0, "states_at_fermi_level_per_eV_per_atom": 0.32, "unenhanced_sommerfeld_coefficient_mJ_per_K2_per_mol_of_atoms": 0.76, "density_g_per_cm3": 8.47, "volume_Å3_per_atom": 13.67, "magnetic_order": "none", "dimensions_of_bonding": 3, "is_polar": false, "nearest_neighbours_Å": {"Ru–Ga": 2.52, "Li–Ga": 2.59}, "neighbours": {"Li": "8 Ga (4 at 2.59 and 4 at 2.74 Å), 4 Ru at 2.92 Å and 2 Li at 3.01 Å", "Ru": "8 Ga (2 at 2.52, 4 at 2.60 and 2 at 2.64 Å), 2 Li at 2.92 Å and 2 Ru at 3.01 Å", "Ga1": "4 Ru at 2.52 Å and 4 Li at 2.59 Å", "Ga2": "6 Ru (4 at 2.60 and 2 at 2.64 Å), 2 Li at 2.74 Å and 4 Ga (2 at 2.83 and 2 at 3.01 Å)"}, "lowest_mixture_of_other_formulas": [{"formula": "LiRu3Ga4", "space_group": "P4/mmm", "share_of_atoms": 0.667, "formation_energy_eV_per_atom": -0.393, "structure_is_from": "our own calculations"}, {"formula": "LiRuGa2", "space_group": "P4/mmm", "share_of_atoms": 0.333, "formation_energy_eV_per_atom": -0.405, "structure_is_from": "OQMD"}], "energy_above_that_mixture_meV_per_atom": 11}, "notes_on_the_results": {"notes": ["The LiRuGa₂ in the mixture lies 50 meV per atom below a measured form, which is in space group Fm-3m (COD 1527268).", "The relaxed crystal is itself among the listed phases, one from Alexandria.", "No lower state came from starting with parallel spins."]}, "run_times": {"relaxation_and_ground_state": ["The learned potential PET-MAD, first guess at the structure, which DFT may not use (6 atoms): 18 s on 4 vCPUs (AMD EPYC).", "r²SCAN single point, 5 runs (6 atoms): from 4 s (384 k-points, light settings) to 9 s (1,080 k-points) on 4 vCPUs (AMD EPYC), summing to 33 s.", "r²SCAN relaxation (6 atoms, 432 k-points, 6 steps): 9 s on 4 vCPUs (AMD EPYC).", "r²SCAN single point with band energies (6 atoms, 560 k-points, bands at 432 k-points): 4 s on 16 vCPUs (AMD EPYC).", "Together these used 5.1 vCPU-minutes."]}}